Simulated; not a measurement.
{"formula": "BaAl2O4", "space_group": "Ama2", "property": "elastic stiffness", "method": {"name": "r²SCAN, from the stresses under small strains with the atoms relaxed, at 0 K", "program": "dft", "known_error": "In our tests of r²SCAN on semiconductors and insulators without moments, the bulk modulus was typically 6% from the measured one (167 crystals), and the shear modulus 4%, mostly too high (57)."}, "notes": ["The remaining notes are on the crystal's structure and ground state.", "The gap in r²SCAN is typically 20 to 30% too narrow, by our tests."], "caution": "Some of these results are doubtful; see the notes after them.", "values": {"bulk_modulus_GPa": null, "shear_modulus_GPa": null, "young_modulus_GPa": null, "poisson_ratio": null, "elastically_stable": null, "elastic_constants_GPa": null, "density_g_per_cm3": 4.08}, "measured": ["Measured on BaAl2O4 (P63): density 3.99 g/cm³."], "structure": {"cell": {"a": 8.808, "b": 9.124, "c": 5.172}, "sites": [["Ba", "4b", 0.25, 0.003, 0], ["Al", "8c", 0.0546, 0.3303, 0.0111], ["O", "4a", 0, 0, 0.6385], ["O", "4b", 0.25, 0.3181, 0.066], ["O", "8c", 0.0252, 0.3191, 0.6759]], "relaxed_in": "r²SCAN", "starting_structure": "a calculated one from the Open Quantum Materials Database"}, "ground_state": {"method": "r²SCAN", "program": "dft", "energy_above_hull_meV_per_atom": 0, "magnetic_order": "none"}, "notes_on_the_results": {"notes": ["A strain of about 1% moves atoms by up to 0.21 Å, too far for the stresses to be taken as linear in it, so there are no reliable elastic constants. The crystal is very soft along that motion, or unstable. Atoms of the site O2, counting that element's sites in the structure's order, move furthest, one of them roughly along b, under the strain ε₁ = +1%, ε₄ = +1.5% (x along a and y in the plane of a and b).", "A linear fit to the stresses all the same gives, in GPa, C₁₁ = 169, C₁₂ = 77.0, C₁₃ = 38.4, C₂₂ = 169, C₂₃ = 67.8, C₃₃ = 132, C₄₄ = 27.9, C₅₅ = 42.8, C₆₆ = 52.0 (atoms relaxed under strains of about 1%, x along a and y in the plane of a and b). Hill's mean of those gives a bulk modulus of 91.0 GPa and a shear modulus of 42.2 GPa. These numbers may be far off, and don't count as results."]}, "run_times": {"this_property": ["r²SCAN relaxation in a fixed cell for the elastic constants, 6 runs (14 atoms, 108 k-points): from 15 s (5 steps) to 34 s (10 steps) on 16 vCPUs (AMD EPYC), summing to 2.3 min."]}}